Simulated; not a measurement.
{"material": "amorphous Hf₀.₅Sc₀.₅O₁.₅N₀.₁₇ on monolayer MoTe₂", "family": "amorphous insulators on monolayer channels", "design": {"channel": "MoTe2", "host": "Hf", "guest": "Sc", "share": 0.5, "nitrogen": 0.1}, "what": "one cell of amorphous Hf₀.₅Sc₀.₅O₁.₅N₀.₁₇", "formula": "Hf19Sc19N7O56", "method": "Quenched from the melt with the learned potential PET-MAD, which also gave the vibrations, and relaxed with its cell in r²SCAN (our DFT code). The gap with vibrations is from one snapshot, so its difference from the gap at rest is noisy. A gap is at Γ. It passes over one filled level for every 20 anions, and up to as many empty ones that are spread over fewer than ten atoms. The optical permittivity is from r²SCAN in VASP.", "check_against_measurements": {"summary": "This method failed its check, against 20 barriers for holes by photoemission on MoS₂ and WS₂ of one or more layers. A change of insulator was 1.31 eV off (root mean square), where 0.5 was allowed and predicting no change gives 1.28. The values were 1.0 eV off, and the worst, one each of TiO₂ and ZnO, 2.5 eV. Three changes of channel on silica were 0.95 eV off, against 0.57. Six conduction edges by internal photoemission were from 0.4 eV too low to 1.4 eV too high. These figures are from before hydrogen was tethered to the anions in the melt. The channel's gap, which the barrier for electrons subtracts, is unchecked, as are the density, the permittivity and the bonds.", "properties": {}}, "caveats": ["By our own rule, a cell is partly crystallised if its cations' strongest Bragg peak is over half a perfect crystal's. Glassy ones have 0.15 to 0.4 of it, and some lie between.", "The hybrid's gaps of these glasses can miss those of real films by about 2 eV either way. Silica's is 9.9 eV against a measured 8.9 (Afanas'ev and Stesmans, 2000)."], "quench_ps": 13.8, "partly_crystallised": false, "density_g_cm3": 6.362, "optical_permittivity_zz": 4.194, "gap_ev": {"r2scan": 3.693, "hse06": 4.682, "dielectric_dependent_pbe0": 5.332, "dielectric_dependent_pbe0_with_vibrations": 4.775}, "cations": {"Hf": {"anions_around": 5.789, "median_bond_angstrom": 2.073}, "Sc": {"anions_around": 5.895, "median_bond_angstrom": 2.131}}, "largest_force_left_ev_angstrom": 0.019, "structure_from_learned_potential": {"lattice_angstrom": [[11.097, 0.0, 0.0], [0.0, 11.097, 0.0], [0.0, 0.0, 11.097]], "sites_fractional": [["Hf", 0.9638, 0.8737, 0.5325], ["Hf", 0.6898, 0.6372, 0.6177], ["O", 0.3858, 0.268, 0.4878], ["Sc", 0.7745, 0.6938, 0.3545], ["Sc", 0.983, 0.2537, 0.1871], ["O", 0.5118, 0.9899, 0.4496], ["O", 0.1115, 0.2943, 0.3903], ["Sc", 0.4629, 0.4265, 0.412], ["O", 0.7701, 0.5518, 0.4751], ["O", 0.4038, 0.7139, 0.1063], ["Hf", 0.5487, 0.9752, 0.2678], ["N", 0.2753, 0.4848, 0.4324], ["O", 0.0463, 0.8728, 0.6865], ["Sc", 0.1616, 0.1538, 0.9942], ["Sc", 0.3937, 0.8495, 0.669], ["Hf", 0.2046, 0.725, 0.1428], ["Sc", 0.7464, 0.4569, 0.1001], ["O", 0.3652, 0.9508, 0.2326], ["O", 0.2498, 0.8758, 0.7611], ["O", 0.6198, 0.7818, 0.3027], ["Hf", 0.7481, 0.1248, 0.7122], ["O", 0.3139, 0.8331, 0.4994], ["O", 0.0412, 0.6895, 0.0761], ["O", 0.8456, 0.6186, 0.7147], ["O", 0.2257, 0.5416, 0.1134], ["Sc", 0.0449, 0.275, 0.7634], ["O", 0.9119, 0.1578, 0.7921], ["N", 0.8623, 0.0247, 0.5666], ["Hf", 0.6982, 0.9643, 0.5006], ["O", 0.3677, 0.5466, 0.8873], ["Sc", 0.3971, 0.0968, 0.8323], ["Sc", 0.865, 0.7399, 0.0247], ["N", 0.0868, 0.9789, 0.4439], ["Sc", 0.9127, 0.0183, 0.9335], ["Sc", 0.285, 0.3846, 0.8398], ["O", 0.7011, 0.3681, 0.9466], ["O", 0.5589, 0.7416, 0.7071], ["O", 0.9363, 0.4081, 0.716], ["N", 0.4258, 0.3251, 0.9731], ["Sc", 0.9876, 0.1534, 0.4679], ["Sc", 0.4522, 0.5688, 0.7192], ["O", 0.5481, 0.1699, 0.7674], ["O", 0.739, 0.017, 0.8678], ["O", 0.7196, 0.0193, 0.3239], ["Hf", 0.1062, 0.8165, 0.8561], ["O", 0.5371, 0.1502, 0.2196], ["O", 0.6283, 0.5171, 0.7671], ["O", 0.6202, 0.344, 0.3847], ["O", 0.6877, 0.7491, 0.9635], ["O", 0.563, 0.9014, 0.1001], ["Hf", 0.5639, 0.3396, 0.8307], ["O", 0.3217, 0.6669, 0.6537], ["Hf", 0.96, 0.9465, 0.2452], ["Sc", 0.1643, 0.0257, 0.6965], ["O", 0.2313, 0.8248, 0.9949], ["O", 0.7189, 0.3136, 0.7086], ["Hf", 0.3938, 0.9025, 0.0332], ["O", 0.1264, 0.8962, 0.2026], ["N", 0.4632, 0.9213, 0.8654], ["Hf", 0.6309, 0.8722, 0.8355], ["O", 0.7572, 0.7887, 0.5293], ["O", 0.803, 0.306, 0.1834], ["O", 0.4196, 0.3844, 0.7198], ["O", 0.6327, 0.9653, 0.6712], ["O", 0.0964, 0.0084, 0.8807], ["O", 0.2318, 0.195, 0.8185], ["O", 0.8704, 0.9106, 0.0988], ["Hf", 0.2201, 0.3327, 0.5269], ["Sc", 0.7958, 0.4618, 0.82], ["Hf", 0.6047, 0.714, 0.1297], ["Sc", 0.7313, 0.3687, 0.5234], ["O", 0.109, 0.3653, 0.9214], ["O", 0.6612, 0.1566, 0.5408], ["O", 0.1073, 0.191, 0.6103], ["O", 0.9117, 0.813, 0.3551], ["N", 0.2085, 0.2404, 0.155], ["O", 0.0888, 0.6261, 0.8422], ["O", 0.9887, 0.1423, 0.0486], ["O", 0.2207, 0.7285, 0.3235], ["O", 0.353, 0.0469, 0.6568], ["Hf", 0.2402, 0.6547, 0.4952], ["Hf", 0.4121, 0.5085, 0.0609], ["Hf", 0.0542, 0.5111, 0.018], ["Sc", 0.4834, 0.1333, 0.5621], ["O", 0.1638, 0.4269, 0.6786], ["O", 0.8775, 0.5321, 0.9762], ["O", 0.3933, 0.3944, 0.2234], ["O", 0.929, 0.835, 0.8884], ["N", 0.5796, 0.5344, 0.1104], ["O", 0.028, 0.4314, 0.1741], ["Hf", 0.023, 0.5643, 0.69], ["Hf", 0.2369, 0.9116, 0.3577], ["O", 0.5395, 0.5402, 0.5438], ["Hf", 0.3919, 0.2294, 0.1312], ["O", 0.3415, 0.0788, 0.0138], ["Sc", 0.2015, 0.3994, 0.2547], ["Sc", 0.7252, 0.2102, 0.3123], ["O", 0.9361, 0.1173, 0.2928], ["O", 0.7812, 0.6503, 0.1764], ["O", 0.8504, 0.2736, 0.445], ["O", 0.0665, 0.6621, 0.544]]}, "structure_after_r2scan": {"lattice_angstrom": [[11.184, 0.062, -0.123], [0.062, 10.904, -0.04], [-0.123, -0.04, 11.217]], "sites_fractional": [["Hf", 0.9672, 0.8697, 0.5336], ["Hf", 0.6872, 0.6361, 0.6148], ["O", 0.3786, 0.2643, 0.4868], ["Sc", 0.7715, 0.6881, 0.355], ["Sc", 0.9822, 0.2554, 0.1952], ["O", 0.5098, 0.9907, 0.4524], ["O", 0.1061, 0.2911, 0.3824], ["Sc", 0.4571, 0.4221, 0.4115], ["O", 0.7638, 0.5468, 0.4753], ["O", 0.4063, 0.7113, 0.1055], ["Hf", 0.5455, 0.9703, 0.272], ["N", 0.27, 0.4838, 0.4295], ["O", 0.0495, 0.8763, 0.6886], ["Sc", 0.1611, 0.1623, 0.9948], ["Sc", 0.3916, 0.8496, 0.6704], ["Hf", 0.2073, 0.7277, 0.1429], ["Sc", 0.7527, 0.4588, 0.0957], ["O", 0.363, 0.9491, 0.233], ["O", 0.252, 0.875, 0.7667], ["O", 0.6172, 0.7777, 0.2996], ["Hf", 0.7504, 0.1256, 0.7178], ["O", 0.307, 0.8392, 0.5031], ["O", 0.045, 0.6925, 0.0726], ["O", 0.8434, 0.6203, 0.7113], ["O", 0.2266, 0.5419, 0.109], ["Sc", 0.0467, 0.2741, 0.7603], ["O", 0.9146, 0.1591, 0.7945], ["N", 0.8632, 0.0236, 0.5672], ["Hf", 0.6984, 0.9667, 0.504], ["O", 0.3689, 0.5479, 0.8848], ["Sc", 0.4027, 0.1035, 0.8372], ["Sc", 0.8673, 0.7418, 0.0242], ["N", 0.0787, 0.9733, 0.4367], ["Sc", 0.9151, 0.0228, 0.9389], ["Sc", 0.2864, 0.3865, 0.8346], ["O", 0.7112, 0.3634, 0.9444], ["O", 0.5566, 0.7423, 0.7042], ["O", 0.9377, 0.4088, 0.7177], ["N", 0.4269, 0.3215, 0.9694], ["Sc", 0.9803, 0.151, 0.468], ["Sc", 0.4535, 0.5675, 0.7179], ["O", 0.5542, 0.1704, 0.7732], ["O", 0.7418, 0.0194, 0.8716], ["O", 0.7147, 0.0174, 0.3293], ["Hf", 0.1066, 0.8194, 0.8587], ["O", 0.539, 0.1477, 0.2185], ["O", 0.6278, 0.5195, 0.7721], ["O", 0.612, 0.337, 0.3827], ["O", 0.6902, 0.7519, 0.9638], ["O", 0.5608, 0.9027, 0.1035], ["Hf", 0.5672, 0.3422, 0.8362], ["O", 0.3224, 0.6653, 0.6486], ["Hf", 0.9598, 0.9411, 0.2526], ["Sc", 0.1703, 0.0294, 0.7063], ["O", 0.2325, 0.8258, 0.9962], ["O", 0.7209, 0.316, 0.7106], ["Hf", 0.3953, 0.9022, 0.0302], ["O", 0.1245, 0.8962, 0.2044], ["N", 0.4675, 0.9227, 0.8672], ["Hf", 0.6334, 0.874, 0.8343], ["O", 0.7488, 0.7859, 0.5258], ["O", 0.8044, 0.3099, 0.1865], ["O", 0.4209, 0.3812, 0.7208], ["O", 0.6377, 0.9656, 0.6732], ["O", 0.0968, 0.0111, 0.8859], ["O", 0.2318, 0.1922, 0.8156], ["O", 0.8743, 0.9123, 0.1011], ["Hf", 0.2134, 0.3309, 0.5205], ["Sc", 0.7973, 0.4622, 0.8184], ["Hf", 0.6082, 0.7138, 0.1253], ["Sc", 0.7201, 0.3605, 0.5243], ["O", 0.1142, 0.3628, 0.9191], ["O", 0.6581, 0.1601, 0.5491], ["O", 0.1048, 0.1888, 0.6069], ["O", 0.9078, 0.8059, 0.3581], ["N", 0.2164, 0.241, 0.1555], ["O", 0.0891, 0.6251, 0.8398], ["O", 0.9923, 0.1511, 0.0515], ["O", 0.2258, 0.7291, 0.3234], ["O", 0.3565, 0.0479, 0.6629], ["Hf", 0.2349, 0.6573, 0.494], ["Hf", 0.4135, 0.511, 0.0585], ["Hf", 0.0569, 0.5114, 0.0151], ["Sc", 0.4822, 0.1336, 0.5667], ["O", 0.1618, 0.4274, 0.6731], ["O", 0.8806, 0.5348, 0.9739], ["O", 0.396, 0.3989, 0.2204], ["O", 0.9304, 0.837, 0.8897], ["N", 0.5836, 0.5323, 0.0977], ["O", 0.0306, 0.4327, 0.1691], ["Hf", 0.0213, 0.5657, 0.6885], ["Hf", 0.2362, 0.9157, 0.3574], ["O", 0.5394, 0.5304, 0.5464], ["Hf", 0.3968, 0.2295, 0.1301], ["O", 0.343, 0.0801, 0.0135], ["Sc", 0.2035, 0.4022, 0.2502], ["Sc", 0.7222, 0.2093, 0.3054], ["O", 0.9271, 0.1152, 0.2923], ["O", 0.7812, 0.6492, 0.1747], ["O", 0.8429, 0.2717, 0.4448], ["O", 0.0629, 0.6656, 0.5436]]}, "run_times": ["r²SCAN and HSE06 on the channel in our DFT code, 2 runs (3 to 12 atoms): 17 to 235 s each on 16 vCPUs (AMD EPYC, Intel Xeon).", "melt, quench and vibrations of the glass with PET-MAD, 6 runs (101 atoms): 1,598 to 2,360 s each on 4 vCPUs (AMD EPYC).", "r²SCAN relaxation of the glass in our DFT code, 6 runs (101 atoms): 128 to 354 s each on 16 vCPUs (AMD EPYC, Intel Xeon).", "levels of the glass in our DFT code, once with HSE06 and twice with dielectric-dependent PBE0, 6 runs (101 atoms): 364 to 923 s each on 16 vCPUs (AMD EPYC, Intel Xeon).", "melt and quench of the film with PET-MAD, 16 runs (156 atoms): 2,751 to 3,419 s each on 4 vCPUs (AMD EPYC).", "relaxation of the sheet on the film with PET-MAD and D3, 16 runs (192 atoms): 539 to 906 s each on 4 vCPUs (AMD EPYC).", "r²SCAN+rVV10 relaxation of the stack in our DFT code, 16 runs (192 atoms): 168 to 335 s each on 16 vCPUs (AMD EPYC, Intel Xeon)."]}